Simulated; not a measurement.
{"formula": "Nb2O3F3", "space_group": "R-3m", "property": "surface energy and work function", "of": {"face": "(0 1 -1 2)", "termination": "half a plane of OF, with Nb at 1.87 Å beneath it as cut"}, "method": {"name": "r²SCAN on a slab", "program": "dft", "known_error": "In our r²SCAN tests, work functions were 0.2 eV too low on average and up to 0.7 (37 faces of 16 crystals), and five elements' mean surface energies within 21% of measurement; compounds' are untested."}, "notes": ["The slab was started in the crystal's magnetic order, and no other was tried at the face.", "The surface stress is rough: in our test on one face of a metal, it went from 0.8 to 1.9 N/m with the mesh and the thickness.", "The cut leaves half of one plane on each side, and a face that ends in a whole plane can have very different values.", "The cut breaks 3.2 Nb–F (2.10 Å) and 3.2 Nb–O (1.88 Å) bonds per nm², for the two new faces together.", "The slab is bare and stoichiometric. A learned potential (PET-OMat) chose its cut and starting positions, from which r²SCAN relaxed it. A reconstruction may have been missed, and no other thickness was tried."], "structure": {"cell": {"a": 5.608, "c": 13.742}, "sites": [["Nb", "6c", 0, 0, 0.2363], ["O", "9d", 0.5, 0, 0.5], ["F", "9e", 0.5, 0, 0]], "relaxed_in": "r²SCAN", "starting_structure": "a guess, made by putting other elements into another crystal's structure, and relaxing or resizing it with learned potentials", "slab": {"atoms": 48, "thickness_A": 11.9, "surface_cell": {"a": 7.93, "b": 7.93, "gamma": 90.0}}}, "values": {"surface_energy_J_per_m2": 0.88, "work_function_eV": 5.13, "tensile_surface_stress_averaged_over_directions_N_per_m": 0.5, "outer_atoms_move_out_from_slab_middle_A": {"F": -0.21, "O": -0.04}}, "ground_state": {"method": "r²SCAN", "program": "dft", "energy_above_hull_meV_per_atom": 0, "magnetic_order": "none"}, "run_times": {"this_property": ["The learned potential PET-OMat, first guess at the structure, which DFT may not use (8 atoms): 10 s on 4 vCPUs (Intel Xeon).", "The learned potential PET-OMat, screening and relaxations of candidate slabs, 3 runs (at most 96 atoms): from 65 s (1 face) to 15 min (13 faces) on 16 vCPUs (AMD EPYC), summing to 18 min.", "r²SCAN relaxation in a fixed cell, 3 runs (48 atoms, spin-polarised, cell with vacuum): from 4.0 min (28 k-points, 11 steps) to 4.8 min (28 k-points, 9 steps) on 16 vCPUs (AMD EPYC), summing to 13 min.", "r²SCAN single point, 6 runs (spin-polarised): from 46 s (16 atoms, 833 k-points) to 3.6 min (48 atoms, 60 k-points, cell with vacuum) on 16 vCPUs (AMD EPYC), summing to 13 min.", "Together these used 12 vCPU-hours.", "These runs were for 3 cuts of its faces together."]}}